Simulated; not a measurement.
{"series": "A molecule breaks one of a surface atom's bonds (the proton's relay: none; the surface: Si₀.₅Ge₀.₅(100)-(2×1), with one F on each dimer atom; the site: 5; the bond: to *Si (a back bond); the atom's end groups: F; the atom's bonds to the solid: 3)", "what_changes": "the etchant", "about": "These values are gathered from the members' own records, and the series may have further members that aren't given here. A pair of members is compared in the methods that have both. The methods disagree on it if two put it in opposite orders, each by more than any stated margin, and it's otherwise too close to tell if one is within that margin. Signs are counted likewise. A percentage is null where the mean size is within the margin. Agreement between methods doesn't show that they're right.", "quantities": [{"quantity": "the reaction energy, in eV", "methods_and_checks": [{"for": ["F₂"], "about": "Plane-wave PAW DFT on slabs in VASP 6.6.1, with no zero-point terms. A learned potential proposed the structures, r²SCAN+rVV10 converged them, and any other method is a single point on those. Where 17 saddles from the same search were set against experiments, mostly for small molecules on silicon and metals, r²SCAN+rVV10's energy from the gas was off by 0.38 eV on average (70% of their mean size), and too low in 16. Against seven measured activation energies of eliminations from silanes, halodisilanes and germanes in the gas, r²SCAN+rVV10 with zero-point terms was off by 0.18 eV on average (8%), and missed our mark on the changes between like reactions (0.28 eV off, or about 100% of their mean size). On those molecules ωB97M-V (7%) and CCSD(T) (5%) met our marks. The highest step of one atom's removal didn't predict the measured activation energies of eight whole etches of Si and SiO₂, and missed our mark. Three of those, all by halogens or their atoms, had a stage for which no path to a stable product was found, and the other five were off by 0.8 eV on average (about 80%). These checks, and any counts of repeated searches, are from calculations in our DFT code, another code. The quickest 26 of 28 steps that were searched afresh in both codes had the same sort of outcome, though in one a search found only a part of the path. Their r²SCAN+rVV10 barriers and other energies differed by a mean 0.018 eV (under 2%), and by at most 0.05 eV but for two reaction energies (0.13 and 0.28 eV), whose searches probably found different products. The other 2 weren't compared. RPBE has no dispersion term, so can put a state that dispersion binds, as it does a large adsorbed molecule, far too high. The methods' agreement is therefore also counted without it."}, {"for": ["HF"], "about": "Plane-wave PAW DFT on slabs in VASP 6.6.1, with no zero-point terms. A learned potential proposed the structures, r²SCAN+rVV10 converged them, and any other method is a single point on those. Where 17 saddles from the same search were set against experiments, mostly for small molecules on silicon and metals, r²SCAN+rVV10's energy from the gas was off by 0.38 eV on average (70% of their mean size), and too low in 16. Against seven measured activation energies of eliminations from silanes, halodisilanes and germanes in the gas, r²SCAN+rVV10 with zero-point terms was off by 0.18 eV on average (8%), and missed our mark on the changes between like reactions (0.28 eV off, or about 100% of their mean size). On those molecules ωB97M-V (7%) and CCSD(T) (5%) met our marks. The highest step of one atom's removal didn't predict the measured activation energies of eight whole etches of Si and SiO₂, and missed our mark. Three of those, all by halogens or their atoms, had a stage for which no path to a stable product was found, and the other five were off by 0.8 eV on average (about 80%). These checks, and any counts of repeated searches, are from calculations in our DFT code, another code. The quickest 26 of 28 steps that were searched afresh in both codes had the same sort of outcome, though in one a search found only a part of the path. Their r²SCAN+rVV10 barriers and other energies differed by a mean 0.018 eV (under 2%), and by at most 0.05 eV but for two reaction energies (0.13 and 0.28 eV), whose searches probably found different products. The other 2 weren't compared. RPBE has no dispersion term, so can put a state that dispersion binds, as it does a large adsorbed molecule, far too high. The methods' agreement is therefore also counted without it. A value “on a cluster” is a hybrid's on the slab, corrected to the named method on a cluster that is cut from it, and so isn't independent of that hybrid's."}], "members": [{"member": "F₂", "note": "Its own record lists a doubt. A search for the etchant's first reaction there has a record of its own.", "r²SCAN+rVV10": -6.46, "HSE06-D3(BJ)": -6.12, "rev-vdW-DF2": -6.11, "RPBE": -5.5}, {"member": "HF", "note": "Its own record lists a doubt.", "r²SCAN+rVV10": -0.05, "HSE06-D3(BJ)": 0.21, "rev-vdW-DF2": 0.03, "RPBE": 0.4, "ωB97M-V on a cluster": 0.06}], "agreement": {"margin": 0.03, "all methods but RPBE and ωB97M-V on a cluster": {"on_each_member's_sign": {"agree": 1, "disagree": 1}, "on_each_pair's_order": {"agree": 1, "disagree": 0}}, "all methods": {"on_each_member's_sign": {"agree": 1, "disagree": 1}, "on_each_pair's_order": {"agree": 1, "disagree": 0}}, "HSE06-D3(BJ) against r²SCAN+rVV10": {"on_each_member's_sign": {"agree": 1, "disagree": 1}, "on_each_pair's_order": {"agree": 1, "disagree": 0}, "mean_difference": 0.3, "mean_absolute_difference_as_percent_of_the_mean_size": 9.2, "mean_absolute_difference_in_changes_between_members_as_percent_of_their_mean_size": 1.2}, "rev-vdW-DF2 against r²SCAN+rVV10": {"on_each_member's_sign": {"agree": 1, "disagree": 0, "too_close_to_tell": 1}, "on_each_pair's_order": {"agree": 1, "disagree": 0}, "mean_difference": 0.215, "mean_absolute_difference_as_percent_of_the_mean_size": 6.6, "mean_absolute_difference_in_changes_between_members_as_percent_of_their_mean_size": 4.2}, "RPBE against r²SCAN+rVV10": {"on_each_member's_sign": {"agree": 1, "disagree": 1}, "on_each_pair's_order": {"agree": 1, "disagree": 0}, "mean_difference": 0.705, "mean_absolute_difference_as_percent_of_the_mean_size": 21.7, "mean_absolute_difference_in_changes_between_members_as_percent_of_their_mean_size": 8.0}}}]}